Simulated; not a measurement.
{"formula": "Tl4Y3US8", "space_group": "R-3m", "property": "Bader charges", "method": {"name": "r²SCAN+rVV10, with Bader's analysis of the density", "program": "our DFT code", "known_error": "In our tests on over 100 crystals, our DFT code's and VASP's mean charges of an element differed by 0.01 e in the median, and by about 0.3 e at most, in perchlorates, where our DFT code's match a calculation with all the electrons."}, "notes": ["A Bader charge is not an oxidation state: in a salt it's usually smaller, and in an alloy it also counts how the atoms share the space.", "Our own script averages the atoms' charges, and gives any maximum of the density on a bond between two like atoms of a non-metal or metalloid to those atoms.", "The values leave out spin–orbit coupling.", "The remaining notes are on the crystal's structure and ground state.", "A partly filled 5f shell has several states in r²SCAN, and a calculation can end in one that is up to 0.1 eV per atom above the lowest, with another gap and another ranking of the magnetic orders.", "The ground state's moments on uranium are the spins alone, without the orbital moments that spin–orbit coupling brings. The real moments on uranium, and their order, may be quite different, or they may vanish.", "r²SCAN puts the filled 5f levels of uranium too high and the empty ones too low, so the real gap may be much wider than r²SCAN's. The ground state leaves out spin–orbit coupling, which may narrow or close its gap.", "r²SCAN+rVV10 can choose the wrong magnetic order, or give one to a crystal that really has none."], "caution": "The crystal's structure or ground state is in some doubt; see the notes after the results.", "values": {"mean_charges_e": {"Tl": 0.6, "Y": 2.01, "U": 1.95, "S": -1.3}, "mean_basin_volumes_Å3": {"Tl": 29.7, "Y": 14.6, "U": 20.9, "S": 29.3}}, "structure": {"cell": {"a": 8.048, "c": 22.371}, "sites": [["Tl", "3a", 0, 0, 0], ["Tl", "9e", 0.5, 0, 0], ["Y", "9d", 0.5, 0, 0.5], ["U", "3b", 0, 0, 0.5], ["S", "6c", 0, 0, 0.233], ["S", "18h", 0.1691, 0.8309, 0.5671]], "relaxed_in": "r²SCAN+rVV10", "starting_structure": "a calculated one from the Alexandria database"}, "ground_state": {"method": "r²SCAN+rVV10", "program": "our DFT code", "energy_above_hull_meV_per_atom": 19, "magnetic_order": "antiferromagnetic", "kind_of_order_is_decided_in_this_method": false}, "notes_on_the_results": {"notes": ["The remaining notes are on the crystal's structure and ground state.", "The magnetic order is undecided, since the lowest states are too close to rank with confidence.", "The gap depends on the order: in r²SCAN+rVV10 and on the same k-points, another state, with a net moment of 3.0 μB per formula unit, has a gap that is 0.13 eV narrower."]}, "run_times": {"this_property": ["Our DFT code, r²SCAN+rVV10 single point with Bader charges (32 atoms, 64 k-points, spin-polarised): 37 min on 16 vCPUs (Intel Xeon)."]}}